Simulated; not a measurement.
{"formula": "IrO2", "space_group": "P4_2/mnm", "property": "relaxed structure and ground state", "method": {"name": "r²SCAN", "program": "VASP 6.6.1", "in_general": "The crystal is relaxed with density functional theory in VASP, a plane-wave PAW code, using r²SCAN, a meta-GGA functional, with spin. DFT starts from a learned potential's guess (PET-MAD or PET-OMat) where that lies near the starting structure, and from the starting structure too where the guess goes far. A few collinear magnetic orders are tried wherever a moment survives, and the relaxation keeps the starting symmetry unless such an order lowers it. All this is at 0 K, for perfectly ordered crystals, without zero-point energy, spin–orbit coupling, a Hubbard U or long-range dispersion forces. VASP gives the energies, forces and stresses, and our own optimiser moves the atoms and the cell, with the stress corrected for the finite cutoff."}, "structure": {"cell": {"a": 4.49, "c": 3.159}, "sites": [["Ir", "2a", 0, 0, 0], ["O", "4f", 0.3084, 0.3084, 0]], "relaxed_in": "r²SCAN", "starting_structure": "a measured one from the Crystallography Open Database", "before_relaxation": {"space_group": "P4_2/mnm", "cell": {"a": 4.505, "c": 3.159}, "sites": [["Ir", "2a", 0, 0, 0], ["O", "4f", 0.3077, 0.3077, 0]]}}, "values": {"volume_Å3_per_atom": 10.61, "density_g_per_cm3": 11.69, "formation_energy_eV_per_atom": -0.959, "cohesive_energy_eV_per_atom": 5.19, "band_gap_eV": 0.0, "magnetic_order": "none"}, "measured": ["Measured at an unlisted temperature: a = 4.505 Å and c = 3.159 Å (Bolzan et al., Acta Crystallographica B, 1997; COD 2101854). The relaxed volume is 0.7% smaller. In the measured cell, the relaxed fractional coordinates put every atom within 0.01 Å of its measured place."], "notes_on_the_results": {"notes": ["Relaxed IrO₂: space group P4_2/mnm, 6 atoms in the primitive cell, 10.61 Å³ per atom, 11.69 g/cm³", "Neighbours: Ir has 6 O (2 at 1.96 and 4 at 1.99 Å) [IrO₆ octahedron, angles 75 to 105°]. O has 3 Ir (1 at 1.96 and 2 at 1.99 Å). The shortest Ir–Ir distance is 3.16 Å.", "Formation energy: −0.959 eV per atom, from fcc Ir (space group Fm-3m) and O₂ molecules.", "Cohesive energy: 5.19 eV per atom, from free atoms. The elements' own are Ir 7.09, O 2.81. These all leave out spin–orbit coupling, which usually lowers a free atom's energy more than a bound one's, and so would probably lower the crystal's cohesive energy by up to about 0.24 eV per atom.", "Magnetism: no moments.", "This is the lowest state found from seven collinear starts. On the structure relaxed from parallel spins, rougher runs with fewer k-points give the states these energies in meV per Ir: parallel, −0.8; no moments, 0. With each relaxed and with the full k-points, none of them keeps its moments.", "Band gap (r²SCAN): none, so it is a metal. The density of states at the Fermi level, averaged over about 0.1 eV, is 0.47 per eV per atom."]}, "run_times": {"this_calculation": ["VASP, r²SCAN single point, 12 runs: from 44 s (6 atoms, 192 k-points, light settings) to 7.7 min (12 atoms, 96 k-points, spin-polarised, light settings) on 4 vCPUs (AMD EPYC), summing to 47 min.", "The learned potential PET-OMat, finite-difference Hessian to precondition DFT's relaxation (6 atoms): 9 s on 4 vCPUs (AMD EPYC).", "VASP, r²SCAN relaxation (6 atoms, 300 k-points, 2 steps): 2.0 min on 4 vCPUs (AMD EPYC).", "VASP, r²SCAN single point with band energies (6 atoms, 648 k-points, bands at 183 k-points): 2.6 min on 4 vCPUs (AMD EPYC).", "Together these used 3.4 vCPU-hours."]}}